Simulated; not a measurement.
{"molecule": "FeCpH(CO)", "what": "The cross section and rate for the ionisation of carbonyl(cyclopentadienyl)hydridoiron by electrons, with its polarisability, in the gas", "formula": "C6H6FeO", "ligands": {"Cp": "cyclopentadienyl", "CO": "carbonyl"}, "about": "Each species is calculated as one molecule in vacuum, in its lowest form found. Molecules are chosen to fill series, and some have never been made.", "series": ["The ions of MCpH(CO), in the gas", "The ions of FeCp(CO)X, in the gas", "The ions of FeCpH(CO)ₙ, in the gas"], "method": {"structure": "The lowest form found of the neutral, a triplet, from starts that the learned potential OrbMol-v2 proposed. It was relaxed in ωB97X-D3(BJ), in PySCF.", "cross_section": "The binary-encounter-Bethe (BEB) model of Kim and Rudd (Phys. Rev. A 50, 3954), a formula with no fitted constant, on the binding and kinetic energies of Hartree–Fock orbitals from PySCF 2.15.1. Those are in def2-TZVP. The level with the largest share (84%) of the orbital that ωB97X-D3(BJ)'s ion lacks is moved to ωB97M-V's vertical ionisation energy, as is any that lies above that, and the others keep Hartree–Fock's energies, which are often too deep. The rates depend strongly on those levels, so they're rougher than the peak. It's the total over all the ions that a collision gives, but leaves out excitation followed by autoionisation. Orbitals of like energies are listed together. Atoms beyond Ne have that basis uncontracted, and SBKJC core potentials, after Huo and Kim (Chem. Phys. Lett. 319, 576). Ionisation from those cores is left out.", "on_G₀W₀'s_levels": "The same sum, on ωB97X-D3(BJ)'s orbitals in that basis, with their binding energies from PySCF's G₀W₀ (density-fitted, by analytic continuation), and with no level moved. Each estimates a band of the photoelectron spectrum, without spin–orbit coupling, though beyond about 20 eV a real band often breaks up into satellites. Levels that DFT puts deeper than 40 eV only keep DFT's energies, and are marked so. A level's make-up is Löwdin's, in the free atoms' orbitals. Each spin has levels of its own, which only roughly stand for the ion's multiplets.", "dipole_and_polarisability": "ωB97M-V without its VV10 term, in PySCF, with all electrons in x2c-TZVPPall and diffuse functions. The polarisability is the electronic part alone, from the dipole in small static fields."}, "checks_against_measurements": ["On 1 measured peak cross section of a transition metal's compound, BEB on Hartree–Fock's levels is off by 0.30 Å² (2.0%), but that is too few to judge. BEB on G₀W₀'s levels is off by 9.7%.", "The rates, and the cross sections away from the peak, aren't checked.", "On 23 measured first photoelectron bands of transition metals' compounds (mostly closed shells), G₀W₀ is off by a mean of 0.25 eV (2.6%) and at most 0.7 eV, which passes the limit of 5% that was set beforehand. Their deeper levels aren't checked.", "On 16 measured polarisabilities (of hydrides, halides, three metallocenes and OsO4), ωB97M-V is off by a mean of 0.31 Å³ (3.6%), which passes the limit of 6% that was set beforehand, as do its trends. It had no case like this one, so this counts as unchecked."], "doubts": ["Some of these results are doubtful; see the notes after them."], "vertical_ionisation_energy_eV": {"ωB97M-V": 7.86, "PBE0-D3(BJ)": 7.73, "r²SCAN-D4": 7.86, "B2GP-PLYP-D3(BJ)": 8.12, "CCSD(T)": 7.86}, "Hartree–Fock_orbitals_[binding_eV,kinetic_eV,electrons]": [[8.7, 39.1, 1], [9.4, 30.1, 1], [9.4, 34.2, 2], [10.4, 45.9, 1], [10.6, 26.2, 1], [12.1, 162.3, 2, "moved to the ionisation energy"], [14.1, 130.6, 1], [14.4, 52.6, 1], [14.4, 83.1, 1], [14.5, 37.4, 2], [14.7, 62.4, 1], [14.9, 31.8, 1], [15.0, 95.6, 2], [15.3, 34.3, 2], [15.3, 64.2, 1], [15.7, 149.4, 1], [16.7, 141.4, 1], [18.0, 55.2, 3], [18.1, 60.6, 1], [18.4, 49.4, 1], [18.7, 61.4, 1], [19.5, 28.4, 1], [19.6, 34.1, 1], [20.3, 37.0, 4], [22.6, 69.5, 2], [26.4, 41.6, 4], [32.2, 38.3, 2], [41.7, 77.8, 2], [69.0, 103.4, 1], [71.4, 103.2, 2], [76.7, 104.6, 2], [78.6, 104.9, 1], [111.7, 56.1, 1], [117.3, 56.6, 1], [306.6, 435.9, 12], [562.8, 794.5, 2]], "BEB_cross_section_Å²": {"8 eV": 0.00854, "10 eV": 0.394, "12 eV": 1.32, "15 eV": 2.71, "20 eV": 5.61, "30 eV": 10.5, "50 eV": 15.0, "70 eV": 16.3, "100 eV": 16.3, "200 eV": 13.6, "500 eV": 8.44, "1000 eV": 5.24}, "its_peak": {"eV": 84, "Å²": 16.5}, "BEB_rate_coefficient_for_Maxwellian_electrons_m³_per_s": {"kT = 2 eV": {"value": 6.3e-16, "with_the_methods'_highest_and_lowest_ionisation_energies": [6e-16, 6.4e-16]}, "kT = 3 eV": {"value": 4.1e-15, "with_the_methods'_highest_and_lowest_ionisation_energies": [4e-15, 4.1e-15]}, "kT = 5 eV": {"value": 2.3e-14, "with_the_methods'_highest_and_lowest_ionisation_energies": [2.2e-14, 2.3e-14]}, "kT = 10 eV": {"value": 1.1e-13, "with_the_methods'_highest_and_lowest_ionisation_energies": [1.1e-13, 1.1e-13]}}, "on_G₀W₀'s_levels": {"G₀W₀_levels_[binding_eV,kinetic_eV,electrons,make-up]": [[8.0, 125.2, 1, "63% Fe 3d, 30% C 2p"], [8.0, 154.6, 1, "84% Fe 3d"], [8.2, 68.8, 1, "77% C 2p"], [9.3, 31.5, 1, "63% C 2p, 26% H 1s"], [9.3, 71.4, 1, "66% C 2p, 31% Fe 3d"], [9.5, 32.2, 1, "81% C 2p"], [9.5, 168.0, 2, "87% Fe 3d"], [9.8, 111.9, 1, "53% Fe 3d, 25% C 2p"], [10.2, 52.5, 1, "53% H 1s, 28% Fe 3d"], [10.8, 139.0, 2, "70% Fe 3d"], [13.5, 37.4, 5, "77% C 2p"], [13.9, 37.8, 3, "72% C 2p"], [14.2, 35.7, 1, "70% C 2p, 25% H 1s"], [14.2, 45.1, 1, "64% C 2p, 23% H 1s"], [15.6, 49.6, 1, "35% C 2p, 25% O 2p"], [15.7, 55.9, 1, "33% C 2p, 24% O 2p"], [15.9, 54.8, 4, "65% O 2p, 30% C 2p"], [17.9, 28.0, 2, "55% C 2p, 29% H 1s"], [18.3, 37.3, 4, "48% C 2p, 25% C 2s"], [19.0, 68.2, 2, "46% O 2p, 23% C 2s"], [22.9, 42.6, 4, "55% C 2s, 30% C 2p"], [27.4, 39.0, 2, "63% C 2s, 25% C 2p"], [34.8, 78.8, 2, "58% O 2s"], [61.9, 103.0, 3, "99% Fe 3p", "DFT's"], [64.9, 104.1, 3, "99% Fe 3p", "DFT's"], [97.4, 55.9, 1, "97% Fe 3s", "DFT's"], [100.2, 56.3, 1, "97% Fe 3s", "DFT's"], [280.6, 435.4, 12, "99% C 1s", "DFT's"], [525.3, 793.7, 2, "100% O 1s", "DFT's"]], "BEB_cross_section_Å²": {"8 eV": 0.00155, "10 eV": 0.414, "12 eV": 1.36, "15 eV": 3.07, "20 eV": 6.72, "30 eV": 12.4, "50 eV": 17.4, "70 eV": 18.8, "100 eV": 18.8, "200 eV": 15.7, "500 eV": 9.66, "1000 eV": 5.99}, "its_peak": {"eV": 82, "Å²": 19.0}, "BEB_rate_coefficient_for_Maxwellian_electrons_m³_per_s": {"kT = 2 eV": 6.8e-16, "kT = 3 eV": 4.6e-15, "kT = 5 eV": 2.6e-14, "kT = 10 eV": 1.3e-13}, "agreement": "Its first level, at 7.96 eV, is 1% above ωB97M-V's vertical ionisation energy. Its peak is 15% above that on Hartree–Fock's levels, and its rate at kT = 3 eV is 12% above theirs."}, "in_ωB97M-V": {"dipole_moment_D": 1.7, "mean_polarisability_Å³": 14.6}, "atoms_in_ωB97X-D3(BJ)_Å": "Fe 0.000 0.000 0.000; C 0.343 -1.475 -1.533; C 1.224 -0.387 -1.747; C 2.084 -0.291 -0.601; C 1.749 -1.334 0.293; C 0.639 -2.040 -0.252; H -0.450 -1.807 -2.204; H 1.259 0.257 -2.626; H 2.878 0.443 -0.461; H 2.207 -1.516 1.266; H 0.132 -2.890 0.203; H -1.315 -0.291 0.739; C -0.179 1.769 0.283; O -0.300 2.889 0.462", "notes_on_the_results": {"doubts": ["In the reference determinant of B2GP-PLYP-D3(BJ), FeCpH(CO)⁺ at the neutral's structure is a mixture of spins (⟨S²⟩ is 4.10, against 3.75 for a pure quartet), which makes B2GP-PLYP-D3(BJ) less sure.", "In r²SCAN-D4, FeCpH(CO)⁺ at the neutral's structure slid away from the electronic state that it started in."]}, "run_times": ["ωB97X-D3(BJ) relaxations of a neutral species, with its vibrations, and its single points in four functionals and with spin–orbit coupling, and its ions at that structure, its Hartree–Fock orbitals and its dipole in small fields, in PySCF (14 atoms): 1,588 s on 8 vCPUs (AMD EPYC).", "ωB97X-D3(BJ) single points of a neutral and its cation, with the neutral's Hartree–Fock orbitals and G0W0 levels, in PySCF (14 atoms): 364 s on 8 vCPUs (AMD EPYC)."]}